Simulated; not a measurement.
{"formula": "KGdTe4", "space_group": "P4/nbm", "property": "lattice thermal conductivity", "of": {"temperature_K": 300}, "method": {"name": "the phonons' Boltzmann equation with three-phonon, four-phonon and isotope scattering but none by spins, and wave-like tunnelling between branches, on forces from r²SCAN+rVV10", "program": "The DFT code, phono3py 4.13 and FourPhonon 1.3, with our own scripts for the force constants", "known_error": "In our test of r²SCAN near 300 K on 44 crystals that are bonded in three dimensions, it lay typically 13% above single crystals' measured values and 50% above polycrystals', and one in ten was off by a factor of 2. None of those was a metal or a magnet, or held hydrogen."}, "notes": ["The conductivity is a mean over directions, for the perfect lattice as it is at 0 K, whether or not that survives to this temperature.", "The force constants were fitted to the forces in 40 randomly displaced supercells, with Born charges found by perturbation theory with PBEsol, on the crystal as relaxed in that.", "The strongest bonds set the cubic forces' share, which says little of a loosely held atom.", "The carriers' medians are weighted by the heat that each mode carries, and that of the free path needn't be the product of the other two. These medians follow whichever modes still carry the heat, so more scattering can raise them.", "The carriers' speed along a direction is only its part that way, and the figures that name no direction are of the mean.", "Branches are counted from the lowest at each wavevector.", "The phonons' mesh has 847 wavevectors, and a listed mode's share of the heat is that of all its equivalent wavevectors together. The modes nearest Γ also stand for the longer waves that the mesh misses, so their shares, and those of the lowest frequencies, depend on the mesh.", "Tunnelling between branches is in the conductivity, and is left out of the shares of the heat and of the medians.", "The heat capacity and the diffusivity too are the vibrations' alone.", "Wavevectors q are in the reciprocal axes of the conventional cell.", "The values leave out spin–orbit coupling.", "The remaining notes are on the crystal's structure and ground state.", "r²SCAN+rVV10 can choose the wrong magnetic order, or give one to a crystal that really has none."], "caution": "The crystal's structure or ground state is in some doubt; see the notes after the results.", "values": {"conductivity_W_per_m_K": 1.5, "conductivity_by_axis_W_per_m_K": {"a": 1.9, "b": 1.9, "c": 0.61}, "isotopically_pure_conductivity_W_per_m_K": 1.5, "conductivity_in_100_nm_grains_W_per_m_K": 1.1, "conductivity_by_axis_within_one_100_nm_grain_W_per_m_K": {"a": 1.4, "b": 1.4, "c": 0.45}, "frequency_below_which_heat_is_carried_in_100_nm_grains_cm-1": {"50%": 41, "90%": 89}, "percent_of_heat_by_the_lowest_three_branches_in_100_nm_grains": 63, "lattice_thermal_diffusivity_mm2_per_s": 1.2, "isochoric_heat_capacity_MJ_per_m3_K": 1.2, "heat_carriers": {"median_free_path_nm": 19, "median_speed_km_per_s": 1.7, "median_lifetime_ps": 10, "percent_of_heat_capacity_that_carries_half_the_heat": 1.3}, "heat_carriers_along_the_best_direction": {"median_speed_km_per_s": 1.5, "median_lifetime_ps": 9.7, "percent_of_heat_capacity_that_carries_half_the_heat": 0.93}, "heat_carriers_along_the_worst_direction": {"median_speed_km_per_s": 1.0, "median_lifetime_ps": 19, "percent_of_heat_capacity_that_carries_half_the_heat": 0.25}, "frequency_below_which_heat_is_carried_cm-1": {"50%": 37, "90%": 82}, "percent_of_heat_by_frequency_cm-1": {"0 to 20": 27, "20 to 30": 16, "30 to 40": 17, "40 to 50": 14, "50 to 60": 8, "60 to 70": 4, "70 to 80": 4, "80 to 90": 4, "90 to 100": 3, "over 100": 4}, "percent_of_heat_by_branch": {"1": 18, "2": 25, "3": 28, "4": 3, "5": 4, "6": 2, "7 to 36": 20}, "modes_that_carry_the_most_heat": [{"branch": 3, "at": "q = (1/11, 0, 0)", "equivalent_wavevectors": 4, "frequency_cm-1": 15, "speed_km_per_s": 3.4, "lifetime_ps": 84, "percent_of_heat": 5.5}, {"branch": 3, "at": "q = (1/11, 1/11, 0)", "equivalent_wavevectors": 4, "frequency_cm-1": 25, "speed_km_per_s": 3.9, "lifetime_ps": 37, "percent_of_heat": 2.9}, {"branch": 3, "at": "q = (2/11, 1/11, 1/7)", "equivalent_wavevectors": 16, "frequency_cm-1": 38, "speed_km_per_s": 3.2, "lifetime_ps": 14, "percent_of_heat": 2.4}, {"branch": 2, "at": "q = (1/11, 0, 0)", "equivalent_wavevectors": 4, "frequency_cm-1": 12, "speed_km_per_s": 2.7, "lifetime_ps": 54, "percent_of_heat": 2.2}, {"branch": 1, "at": "q = (1/11, 0, 1/7)", "equivalent_wavevectors": 8, "frequency_cm-1": 12, "speed_km_per_s": 1.7, "lifetime_ps": 65, "percent_of_heat": 2.2}, {"branch": 2, "at": "q = (1/11, 0, 1/7)", "equivalent_wavevectors": 8, "frequency_cm-1": 15, "speed_km_per_s": 2.3, "lifetime_ps": 34, "percent_of_heat": 2.1}, {"branch": 3, "at": "q = (2/11, 1/11, 0)", "equivalent_wavevectors": 8, "frequency_cm-1": 37, "speed_km_per_s": 3.5, "lifetime_ps": 20, "percent_of_heat": 2.1}, {"branch": 3, "at": "q = (1/11, 0, 1/7)", "equivalent_wavevectors": 8, "frequency_cm-1": 19, "speed_km_per_s": 2.7, "lifetime_ps": 22, "percent_of_heat": 1.9}], "heat_capacity_weighted_anharmonic_linewidth_percent_of_frequency": 2.3, "cubic_forces_at_classical_thermal_displacements_percent_of_harmonic": 21, "four_phonon_percent_of_heat_carrying_phonons_scattering": 6, "tunnelling_percent_of_conductivity": 7}, "structure": {"origin_choice": 2, "cell": {"a": 6.85, "c": 8.642}, "sites": [["K", "2a", 0.25, 0.25, 0], ["Gd", "2b", 0.25, 0.25, 0.5], ["Te", "8m", 0.1056, 0.8944, 0.7147]], "relaxed_in": "r²SCAN+rVV10", "starting_structure": "a measured one from the Crystallography Open Database"}, "ground_state": {"method": "r²SCAN+rVV10", "program": "dft", "energy_above_hull_meV_per_atom": 0, "magnetic_order": "antiferromagnetic"}, "notes_on_the_results": {"notes": ["The forces are those of the antiferromagnetic state that was calculated, at 0 K. Its spins then have less symmetry than the crystal, so the fit averages the force constants over their domains, and misses the harmonic forces by 1.4%. Heat that the spins carry is left out, and so is their scattering of phonons. That scattering would lower the lattice's part, above all where the spins are disordered. In our test at 300 K, MnF₂, MnO and MnTe, and NiO and Fe₂O₃ with a U, came out at 0.7 to 1.4 times their measured conductivities, but Cr₂O₃ at 3.4 times.", "The conductivity would be 6% higher without four-phonon scattering, and unchanged in the relaxation-time approximation.", "Our own correction for the longest sound waves, which phono3py's mesh samples poorly, gives 9% of the conductivity.", "The grains' walls are taken to scatter every phonon. The conductivity in grains includes 0.11 W/(m K) of tunnelling, which was calculated again with the walls' scattering added to the modes' widths. The values by axis within one grain include tunnelling.", "Tunnelling isn't calculated again for the mean values without four-phonon scattering and with one isotope of each element, but is held at 0.11 W/(m K).", "By the fitted force constants, the lowest optical mode at Γ is 41 cm⁻¹, with 70% of its kinetic energy on Te and 28% on Gd; and the lowest mode of the waves that double the cell, at Z, is 22 cm⁻¹, moving the atoms mostly perpendicular to c, with 75% of its kinetic energy on Te and 25% on Gd. Under 40 cm⁻¹ the fit can be off by tens of cm⁻¹, and can hide a weak instability. A mode can be low because its atoms are heavy, so these shares needn't show which atom is held most loosely.", "A separate calculation of its harmonic spectrum, by frozen waves, found no imaginary mode at its own wavevectors.", "The remaining notes are on the crystal's structure and ground state.", "In r²SCAN+rVV10, a gap as narrow as this crystal's is often half the real one, or less."]}, "run_times": {"this_property": ["Drawing of randomly displaced supercells: 1 s on 4 vCPUs (AMD EPYC).", "r²SCAN+rVV10 single point, 42 runs (spin-polarised): from 1.9 min (72 atoms, 12 k-points) to 11 min (120 atoms, 12 k-points) on 16 vCPUs (AMD EPYC), summing to 3.5 h.", "r²SCAN+rVV10 single point, 2 runs (120 atoms, 16 k-points, spin-polarised): 3.7 to 7.1 min each on 32 vCPUs.", "PBEsol single point (24 atoms, 16 k-points, spin-polarised): 22 s on 4 vCPUs (AMD EPYC).", "PBEsol single point, 2 runs (24 atoms, spin-polarised): 18 s (4×4×4 k-mesh) and 18 s (72 k-points) on 16 vCPUs (AMD EPYC).", "PBEsol relaxation (24 atoms, 3×3×3 k-mesh, spin-polarised, 6 steps): 25 s on 16 vCPUs (AMD EPYC).", "PBEsol single point with band energies, 3 runs (24 atoms, 72 k-points, spin-polarised): from 40 s (bands at 12 k-points) to 90 s (bands at 66 k-points) on 16 vCPUs (AMD EPYC), summing to 3.4 min.", "PBEsol DFPT permittivity and Born charges with their ground state (24 atoms, 72 k-points, 5×5×5 k-mesh for the density and further k-points of its own for the field's response, spin-polarised): 3.4 min on 32 vCPUs (AMD EPYC).", "phono3py and FourPhonon, phonon Boltzmann transport with three-phonon scattering and randomly sampled four-phonon processes, after a fit of force constants to given forces (12 atoms, 847 three-phonon q-points): 4.2 min on 16 vCPUs (AMD EPYC).", "Together these used 66 vCPU-hours."]}}